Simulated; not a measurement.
{"formula": "Fe3(PO4)2·8H2O", "space_group": "C2/m", "property": "effective masses", "method": {"name": "r²SCAN+U+rVV10 without spin–orbit coupling or phonons, as the bare bands' conductivity masses, averaged over each edge's carriers at 300 K", "program": "The DFT code and BoltzTraP2 26.3.1"}, "notes": ["A carrier's mass is the harmonic mean over directions.", "The distance to the next band is the least at one k-point, among the states within 0.1 eV of the edge.", "A density-of-states mass is that of one band with both spins which would hold as many carriers.", "The moments are held in their order, which a real crystal may have lost at 300 K. Another order, even of nearly the same energy, can halve or double a heavy mass.", "Values are capped at 50 mₑ. A heavier mass is only rough, and the interpolation's noise can make it far too light.", "These masses can depend strongly on the U, and with the same U two codes differed by a quarter in one of our tests. Real carriers in such a crystal may hop as small polarons, which are left out.", "Coordinates of k are in the reciprocal axes of the conventional cell.", "The remaining notes are on the crystal's structure and ground state.", "In our tests on oxides, the gap in r²SCAN with a U missed measured ones by 0.5 eV on average, and was about as often too wide as too narrow.", "r²SCAN+U+rVV10 can choose the wrong magnetic order, or give one to a crystal that really has none."], "caution": "Some of these results are doubtful; see the notes after them.", "values": {"electron_mass_mₑ": "over 50", "electron_masses_by_direction_mₑ": {"at 6° from c": "over 50", "along b": "over 50", "at 6° from the normal to the bc plane": "over 50"}, "electron_mass_within_layers_mₑ": "over 50", "electron_density_of_states_mass_mₑ": 14, "effective_density_of_conduction_states_at_300_K_per_cm3": 1.3e+21, "conduction_bottom_at": "Γ", "distance_to_the_next_conduction_band_of_its_spin_eV": 0.03, "distance_to_the_conduction_bottom_of_the_other_spin_eV": 0.01, "hole_mass_mₑ": "over 50", "hole_masses_by_direction_mₑ": {"at 3° from c": "over 50", "at 3° from the normal to the bc plane": "over 50", "along b": "over 50"}, "hole_mass_within_layers_mₑ": "over 50", "hole_density_of_states_mass_mₑ": 32, "effective_density_of_valence_states_at_300_K_per_cm3": 4.5e+21, "valence_top_at": "zone-boundary point k = (1, 0, −0.5)", "distance_to_the_next_valence_band_of_its_spin_eV": 0.46, "distance_to_the_valence_top_of_the_other_spin_eV": 0.0}, "structure": {"cell": {"a": 10.027, "b": 13.078, "c": 4.693, "beta": 104.25}, "sites": [["Fe", "2a", 0, 0, 0], ["Fe", "4g", 0, 0.3862, 0], ["H", "8j", 0.0399, 0.2137, 0.2894], ["H", "8j", 0.1295, 0.0845, 0.6343], ["H", "8j", 0.1317, 0.2971, 0.49], ["H", "8j", 0.1905, 0.1318, 0.9463], ["P", "4i", 0.3135, 0, 0.3753], ["O", "4i", 0.1563, 0, 0.3676], ["O", "4i", 0.3919, 0, 0.6985], ["O", "8j", 0.103, 0.1196, 0.7984], ["O", "8j", 0.1045, 0.2695, 0.29], ["O", "8j", 0.157, 0.4014, 0.7803]], "relaxed_in": "r²SCAN+U+rVV10 (U = 2.5 eV on Fe)", "starting_structure": "a measured one from the Crystallography Open Database"}, "ground_state": {"method": "r²SCAN+U+rVV10", "program": "dft", "energy_above_hull_meV_per_atom": 0, "magnetic_order": "ferrimagnetic", "kind_of_order_is_decided_in_this_method": false}, "notes_on_the_results": {"notes": ["Electrons, whose edge lies at Γ: 76 mₑ at 6° from c, 100 along b and 110 at 6° from the normal to the bc plane, with a harmonic mean of 93. Within the layers the mass runs from 76 mₑ at 6° from c to 110 at 6° from the normal to the bc plane, with a harmonic mean of 89. Their density-of-states mass, that of one band with both spins which would hold as many carriers as all their valleys do, is 14.0 mₑ. At the edge's own wavevector, the next band of its spin lies 0.43 eV higher. Among the states within 0.1 eV of the edge, that vertical distance falls to about 0.03 eV. The other spin's edge lies about 0.01 eV higher.", "Holes, whose edge lies at the zone-boundary point k = (1, 0, −0.5): 330 mₑ at 3° from c, 3900 at 3° from the normal to the bc plane and 5900 along b, with a harmonic mean of 870. Within the layers the mass runs from 330 mₑ at 3° from c to 3900 at 3° from the normal to the bc plane, with a harmonic mean of 610. Their density-of-states mass, that of one band with both spins which would hold as many carriers as all their valleys do, is 31.7 mₑ. At the edge's own wavevector, the next band of its spin lies 1.31 eV lower. Among the states within 0.1 eV of the edge, that vertical distance falls to about 0.46 eV. The other spin's edge lies at about the same level.", "The remaining notes are on the crystal's structure and ground state.", "The magnetic order is undecided, since the lowest states are too close to rank with confidence.", "In rougher runs, whose k-points may differ, another magnetic order has nearly the lowest one's energy, and a gap in r²SCAN+U+rVV10 that is about 0.4 eV narrower."], "on_the_method": {"known_error": "We have no test on magnets or on bands as narrow as its electrons' and holes', whose masses depend strongly on the functional and the U, and whose real carriers often hop as small polarons."}}, "run_times": {"this_property": ["r²SCAN+U+rVV10 single point with band energies, 6 runs (37 atoms, 160 k-points, spin-polarised): from 59 s (bands at 63 k-points) to 2.4 min (bands at 320 k-points) on 16 vCPUs (AMD EPYC), summing to 9.4 min.", "BoltzTraP2, band interpolation and Boltzmann transport (37 atoms, 9 bands, 366 irreducible k-points): 27 s on 4 vCPUs (Intel Xeon).", "Together these used 2.5 vCPU-hours."]}}